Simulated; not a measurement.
{"formula": "BaPF", "space_group": "Cmcm", "property": "relaxed structure and formation energy", "method": {"name": "r²SCAN", "program": "dft", "known_error": "On oxides and halides in our tests, it missed measured formation enthalpies by 0.07 eV per atom and volumes by 1% on average. Its competing phases and elements may have used any of our builds. Put on one zero, their energies agreed within 0.13 meV per atom in nine of ten, but about one magnetic run in fifty ended in another state."}, "notes": ["A learned potential took the relaxation's first steps, and DFT finished it. No distortion of lower symmetry was looked for, except any that an order of spins or orbitals brings, so the crystal may be unstable against one.", "The hull is built from a list of measured and predicted phases of these elements, in the same method. Most of those were relaxed by a learned potential and then loosely by DFT, which in a few left the potential's cell as it was.", "The states at the Fermi level are averaged over about 0.1 eV.", "The formation energy is relative to bcc Ba, black P (measured enthalpies usually start from red P or else from white P, which lies higher) and F₂ molecules.", "Our list of phases has no other structure of this formula, so none was compared."], "structure": {"cell": {"a": 4.421, "b": 14.928, "c": 4.079}, "sites": [["Ba", "4c", 0, 0.146, 0.25], ["P", "4c", 0, 0.465, 0.25], ["F", "4c", 0, 0.744, 0.25]], "relaxed_in": "r²SCAN", "before_relaxation": {"source": "a calculated one from the Alexandria database", "space_group": "Cmcm", "cell": {"a": 4.47, "b": 15.063, "c": 4.118}, "sites": [["Ba", "4c", 0, 0.1452, 0.25], ["P", "4c", 0, 0.4653, 0.25], ["F", "4c", 0, 0.7444, 0.25]]}}, "values": {"formation_energy_eV_per_atom": -2.567, "energy_above_hull_meV_per_atom": 25, "cohesive_energy_eV_per_atom": 4.67, "band_gap_eV": 0.0, "states_at_fermi_level_per_eV_per_atom": 0.2, "unenhanced_sommerfeld_coefficient_mJ_per_K2_per_mol_of_atoms": 0.46, "density_g_per_cm3": 4.62, "volume_Å3_per_atom": 22.43, "magnetic_order": "none", "dimensions_of_bonding": 3, "is_polar": false, "nearest_neighbours_Å": {"P–P": 2.29, "Ba–F": 2.62}, "neighbours": {"Ba": "4 F (2 at 2.62 and 2 at 2.65 Å) and 6 P (4 at 3.43 and 2 at 3.49 Å)", "P": "2 P at 2.29 Å (126° apart) and 6 Ba (4 at 3.43 and 2 at 3.49 Å)", "F": "4 Ba (2 at 2.62 and 2 at 2.65 Å)"}, "lowest_mixture_of_other_formulas": [{"formula": "BaF2", "space_group": "Fm-3m", "share_of_atoms": 0.5, "formation_energy_eV_per_atom": -4.183, "structure_is_from": "the Materials Project"}, {"formula": "BaP2", "space_group": "P2_1/c", "share_of_atoms": 0.5, "formation_energy_eV_per_atom": -1.002, "structure_is_from": "the Materials Project"}], "energy_above_that_mixture_meV_per_atom": 25}, "notes_on_the_results": {"notes": ["Through its 6 P and 4 F, Ba shares faces with 6 Ba, edges with 8 Ba, and corners with 4 Ba.", "No moments survive from a start with parallel spins.", "Its electrons could fill whole bands, but these overlap the next by at least 0.85 eV."]}, "run_times": {"relaxation_and_ground_state": ["The learned potential PET-MAD, first guess at the structure, which DFT may not use (6 atoms): 15 s on 4 vCPUs (AMD EPYC).", "r²SCAN single point, 4 runs (6 atoms): from 8 s (64 k-points, spin-polarised) to 20 s (672 k-points) on 4 vCPUs (AMD EPYC), summing to 47 s.", "r²SCAN relaxation (6 atoms, 270 k-points, 6 steps): 18 s on 4 vCPUs (AMD EPYC).", "r²SCAN relaxation (6 atoms, 672 k-points, 6 steps): 12 s on 16 vCPUs (AMD EPYC).", "r²SCAN single point with band energies, 2 runs (6 atoms, 336 k-points): 6 s (bands at 286 k-points) and 10 s (bands at 922 k-points) on 16 vCPUs (AMD EPYC).", "r²SCAN single point with band energies, 2 runs (6 atoms, 336 k-points): 13 s (bands at 93 k-points) and 13 s (bands at 104 k-points) on 4 vCPUs (AMD EPYC).", "Together these used 15 vCPU-minutes."]}}